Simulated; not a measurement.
{"property": "adsorption energy", "adsorbate": "triazole", "adsorbate_name": "1,2,4-triazole", "adsorbate_formula": "C2H3N3", "surface": "bare W(110)", "series": ["Adsorption of aromatic rings on bare W(110), changing the ring", "Adsorption of triazole on the close-packed faces of bare metals, changing the metal", "Adsorption of triazole on the metals, nitrides and oxides that meet in selective deposition, changing the surface"], "definition": "The energy of the slab with one adsorbate, less those of the relaxed clean slab and the free adsorbate, so that a negative one means binding. It has no zero-point, thermal or spin–orbit term.", "method": "Plane-wave PAW DFT, with a dipole correction and Gaussian smearing of 0.2 eV, extrapolated to none. r²SCAN+rVV10 relaxed the slabs at a cutoff of 570 eV with a Γ-centred 3×3 mesh. rev-vdW-DF2 and vdW-DF2 each relaxed the lowest structure and its references again, with no search of its own (so a looser form may be lower in it) and with the slab scaled to its own lattice, at 510 eV (570 for vdW-DF2). The free adsorbate is in a box, at Γ with 0.01 eV of smearing. The DFT code's cutoffs are the middle of a smooth edge, and its single points have its search for lower electronic states. The slab's runs have no spin.", "slab": "The slab was cut from the bulk crystal, with 4 atomic layers. The lowest 2 are held at the bulk's places. Its cell has 64 W, and one adsorbate on one side, which is 0.88 per nm².", "search": "The learned potential PET-MAD with D3 and another learned potential proposed poses from 240 starts and 48 further moves. DFT took a few steps in 10 trials, and went on to relax 2. The search was for the whole molecule, and didn't look for its reactions, whose products may lie much lower. Starts were put in contact, so a barrier may lie between the gas and a structure here.", "known_errors": "Against 16 measured energies of NH₃ and small organic molecules on Cu, Ag, Au and Pt, r²SCAN+rVV10 failed our check. It missed them by 0.22 eV on average (31% of their mean), always binding too strongly, and changes between like cases by 0.22 eV (42%). The other methods' errors in the energies were 11% in rev-vdW-DF2, 34% in vdW-DF2 and 55% in RPBE (4 cases). Against the RPA on its own structures, on Cu, Ru, Mo and TiN, r²SCAN+rVV10 bound molecules more strongly by 0.42 eV on average (44%, in 38 cases), and atoms and radicals by 0.45 eV (12%, in 17). rev-vdW-DF2 did so by 21% and 13%. In 70 random cases, two searches that were at least as thorough as this one differed by over 0.05 eV in five (by up to 1.2 eV, or about 50%), and in a sixth only one of them found a minimum with the molecule whole. So a lower structure is missed in a few per cent or more. In 25 cases, 1.3 to 2 times the area moved the energy by 0.02 eV on average (1%), and 0.19 at most. On ten metallic faces two more held layers moved CO's and O's energies by 0.06 eV on average (2%), and by 0.13 at most.", "adsorption_energy_eV": {"r²SCAN+rVV10": -2.57, "rev-vdW-DF2": -2.21, "vdW-DF2": -1.05}, "agreement": "The 3 functionals agree on the sign. They span 1.52 eV, or 59% of r²SCAN+rVV10's value.", "log10_of_the_desorption_rate_per_s": {"about": "Only an estimate, which takes the binding energy for the barrier. Its prefactor of 1e16 per second is assumed, and could be off by two or three powers of ten. Each 0.1 eV of error in the energy is about another, and r²SCAN+rVV10 mostly binds too strongly, so the true rate is probably higher, and may lie outside the range. A reaction may come first.", "150 °C": {"r²SCAN+rVV10": -15, "range_over_the_functionals": [-15, 3]}, "300 °C": {"r²SCAN+rVV10": -7, "range_over_the_functionals": [-7, 7]}}, "in_r²SCAN+rVV10": {"geometry": {"about": "A bond here is a distance within 0.4 Å of the sum of two covalent radii, or 0.3 Å with H.", "binding": "3 of its N are each bonded to 1 W of the surface; 1 of its C is bonded to 2 W of the surface.", "bonds_to_the_surface": {"adsorbate N (which had bonds to 2 C) to surface W": {"ang": [2.11], "bond_index_ICOBI": [0.48]}, "adsorbate N (which had bonds to 1 C and 1 N) to surface W": {"ang": [2.15], "bond_index_ICOBI": [0.5]}, "adsorbate N (which had bonds to 1 C, 1 H and 1 N) to surface W": {"ang": [2.17], "bond_index_ICOBI": [0.41]}, "adsorbate C (which had bonds to 1 H and 2 N) to surface W": {"ang": [2.38, 2.43], "bond_index_ICOBI": [0.34, 0.22]}}, "height_of_its_lowest_C_over_the_outermost_W_ang": 1.84, "its_most_changed_bonds_free_and_adsorbed_ang": {"C–N": [[1.345, 1.498], [1.318, 1.432], [1.322, 1.391], [1.359, 1.367]], "N–N": [[1.35, 1.463]], "C–H": [[1.078, 1.101], [1.078, 1.081]]}, "largest_move_in_the_slab_but_for_H_ang": {"W": 0.14}, "shortest_distance_to_its_periodic_images_ang": 6.96}, "parts_of_the_energy_eV": {"straining_the_slab": 0.3, "straining_the_adsorbate": 2.48, "joining_the_two_in_those_shapes": -5.35}, "rVV10's_term_within_the_whole_eV": -0.54, "bader_charges_e": {"net_on_the_adsorbate's_atoms": -1.19, "at_its_closest_bonds_before_and_after": {"adsorbate N (which had bonds to 2 C)": [-1.18, -1.12], "adsorbate N (which had bonds to 1 C and 1 N)": [-0.7, -0.78], "adsorbate N (which had bonds to 1 C, 1 H and 1 N)": [-0.85, -0.79], "adsorbate C (which had bonds to 1 H and 2 N)": [1.08, 0.21]}}, "dipole_of_the_free_adsorbate_debye": 2.85, "work_function_clean_and_covered_eV": [4.99, 4.28], "d_band_centre_of_the_clean_site_from_the_fermi_level_eV": {"W": 0.0}, "other_relaxed_structures": [{"binding": "2 of its C are each bonded to 1 W of the surface; 2 of its N are each bonded to 2 W of the surface; 1 of its N is bonded to 1 W of the surface.", "closest_bonds": ["adsorbate C (which had bonds to 1 H and 2 N) to surface W, 2.10 Å", "adsorbate N (which had bonds to 1 C and 1 N) to surface W, 2.15 Å"], "energy_from_the_same_zero_eV": -2.54}], "structure": {"about": "In Å, from the slab's nearest atom, with z along the outward normal.", "cell_ang": [[10.951, 0.0, 0.0], [-3.65, 10.325, 0.0], [0.0, 0.0, 28.0]], "adsorbate": ["C -1.34 0.29 2.09", "N -0.09 -0.28 2.09", "C -0.31 -1.66 1.75", "N -1.76 -1.92 1.98", "N -2.40 -0.61 2.04", "H -1.49 1.27 2.51", "H 0.35 -2.34 2.31", "H -1.97 -2.44 2.83"], "nearest_atoms_of_the_slab": ["W 0.00 0.00 0.00", "W -2.86 -0.03 0.02", "W -1.93 -2.68 -0.05", "W 0.85 -2.63 -0.09", "W -0.98 2.57 -0.13", "W 2.70 -0.04 -0.13", "W -4.67 -2.65 -0.14", "W -3.72 2.54 -0.12", "W -5.56 -0.07 -0.12", "W -0.99 -5.21 -0.12"]}}, "as_the_other_functionals_relaxed_it": {"rev-vdW-DF2": {"lattice_longer_by_percent": 0.3, "bond_from_its_N_to_W_ang": 2.12}, "vdW-DF2": {"lattice_longer_by_percent": 2.7, "binding": "3 of its N are each bonded to 1 W of the surface; 1 of its C is bonded to 1 W of the surface.", "bond_from_its_N_to_W_ang": 2.22}}, "orbital_levels_from_the_vacuum_eV": {"about": "An empty level within 1.2 eV of the vacuum is left out.", "r²SCAN+rVV10": {"free_adsorbate": {"highest_filled": -6.96}}}, "runs_below": "They are those on the slab with its adsorbate, and any that ran out of memory. The references' had like inputs, and are left out with their warnings. The first steps were stopped after six on purpose, which the DFT code can call a failure.", "run_times": ["relaxations with a learned potential, and not DFT (72 atoms): 29 s on one shared H100.", "search for poses with the learned potential PET-MAD-S 1.6.0 and D3 (72 atoms): 752 s on 16 vCPUs (AMD EPYC).", "r²SCAN+rVV10 first steps from several poses in the DFT code, 3 runs (72 atoms): 959 to 1,966 s each on 8 vCPUs (AMD EPYC).", "r²SCAN+rVV10 relaxation, 2 runs (72 atoms): 246 to 418 s each on 8 vCPUs (AMD EPYC).", "run in the DFT code that needed more memory, 2 runs: 329 to 578 s each on 8 vCPUs (AMD EPYC).", "r²SCAN+rVV10 single point (72 atoms): 479 s on 16 vCPUs (AMD EPYC).", "r²SCAN+rVV10 single point (72 atoms): 442 s on 8 vCPUs (AMD EPYC).", "rev-vdW-DF2 relaxation (72 atoms): 290 s on 8 vCPUs (AMD EPYC).", "rev-vdW-DF2 single point (72 atoms): 139 s on 8 vCPUs (AMD EPYC).", "vdW-DF2 relaxation (72 atoms): 643 s on 8 vCPUs (AMD EPYC).", "vdW-DF2 single point (72 atoms): 79 s on 16 vCPUs (AMD EPYC)."]}